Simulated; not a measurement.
{"material": "amorphous Ta₀.₇Ti₀.₃O₂.₃₅ on monolayer MoS₂", "family": "amorphous insulators on monolayer channels", "design": {"channel": "MoS2", "host": "Ta", "guest": "Ti", "share": 0.3, "nitrogen": 0}, "what": "one periodic stack of amorphous Ta₀.₇Ti₀.₃O₂.₃₅ and monolayer MoS₂, with two interfaces", "formula": "Mo12Ta24Ti10H8O84S24", "method": "A stack is periodic, with one perfect trigonal prismatic sheet of 12 formula units between the two faces of a film of the insulator. The film was melted and quenched alone by the learned potential PET-MAD, with every mass set to 25 u, and four hydrogens on each face, which extra anions balance (two H₂O in an oxide). Restraints kept it within 21 Å, the anions apart, and each hydrogen on an anion near its face. That potential, with D3's dispersion, laid the sheet on the film and set the stack's height. Then r²SCAN+rVV10 relaxed its atoms for up to about eight steps at Γ, and r²SCAN at one other k-point lined up the sheet and the film's middle by the potentials at their atoms. The insulator's edges are medians over 6 cells of the glass alone, which PET-MAD quenched and r²SCAN relaxed. They are from PBE0 with 1/ε∞ of exact exchange, in one snapshot of PET-MAD's zero-point and 300 K vibrations. The sheet is cut from the 2H crystal, as r²SCAN+rVV10 relaxes that. Its edges are the free sheet's in HSE06, each moved as spin–orbit coupling moves r²SCAN's. The code is our DFT code, but for the crystal, the spin–orbit shifts and the glass's ε∞, which are VASP's.", "check_against_measurements": {"summary": "This method failed its check, against 20 barriers for holes by photoemission on MoS₂ and WS₂ of one or more layers. A change of insulator was 1.31 eV off (root mean square), where 0.5 was allowed and predicting no change gives 1.28. The values were 1.0 eV off, and the worst, one each of TiO₂ and ZnO, 2.5 eV. Three changes of channel on silica were 0.95 eV off, against 0.57. Six conduction edges by internal photoemission were from 0.4 eV too low to 1.4 eV too high. These figures are from before hydrogen was tethered to the anions in the melt. The channel's gap, which the barrier for electrons subtracts, is unchecked, as are the density, the permittivity and the bonds.", "properties": {}}, "caveats": ["The barriers rest on the dipoles of the film's faces, which the potential and the assumed amount of hydrogen set, and the standard errors leave that out. The potential feels no long-range field, and nothing keeps a film unpolarised. So a stack's barriers are for the film's middle, between faces whose own can differ by 2 eV. An insulator that is grown on a sheet may meet it quite differently, and its screening of the sheet's gap isn't included.", "A stack has a gap if r²SCAN gives it over 0.3 eV at its one k-point. The others are averaged in, and the mean is unsound if they are the majority.", "By our own rule, a cell is partly crystallised if its cations' strongest Bragg peak is over half a perfect crystal's. Glassy ones have 0.15 to 0.4 of it, and some lie between.", "The hybrid's gaps of these glasses can miss those of real films by about 2 eV either way. Silica's is 9.9 eV against a measured 8.9 (Afanas'ev and Stesmans, 2000).", "The quick quench leaves defects in some films, such as molecules of water, or silicon with under four anions."], "this_stack": {"electron_barrier_ev": 0.597, "hole_barrier_ev": 2.515, "r2scan_gap_at_one_k_point_ev": 1.838}, "mean_of_all_stacks": {"electron_barrier_ev": 0.908, "hole_barrier_ev": 2.202, "percent_with_a_gap": 100.0}, "partly_crystallised": false, "strongest_bragg_peak_of_the_cations": 0.194, "closest_pair_across_without_hydrogen": {"atoms": "S–O", "angstrom": 2.97}, "hydrogens_on_no_anion": 0, "quench_ps": 14.7, "structure_from_learned_potential": {"lattice_angstrom": [[11.0, 0.0, 0.0], [-5.5, 9.526, 0.0], [0.0, 0.0, 26.33]], "sites_fractional": [["Mo", 0.1706, 0.6652, 0.0649], ["S", 0.8381, 0.3337, 0.0068], ["S", 0.8364, 0.3327, 0.1244], ["Mo", 0.3383, 0.9985, 0.0635], ["S", 0.0039, 0.6647, 0.0058], ["S", 0.0046, 0.6659, 0.1241], ["Mo", 0.1715, 0.1648, 0.0651], ["S", 0.8368, 0.8322, 0.0064], ["S", 0.8376, 0.8307, 0.1245], ["Mo", 0.3385, 0.4986, 0.0656], ["S", 0.0015, 0.1641, 0.0078], ["S", 0.0048, 0.1656, 0.1247], ["Mo", 0.5034, 0.8309, 0.0652], ["S", 0.1715, 0.4976, 0.007], ["S", 0.1711, 0.4999, 0.1243], ["Mo", 0.5041, 0.3318, 0.0645], ["S", 0.1698, 0.9983, 0.0052], ["S", 0.1745, 0.9984, 0.1227], ["Mo", 0.6706, 0.6651, 0.0653], ["S", 0.3373, 0.3321, 0.0058], ["S", 0.3383, 0.3314, 0.1242], ["Mo", 0.8364, 0.9974, 0.0661], ["S", 0.5049, 0.6652, 0.0066], ["S", 0.5047, 0.6658, 0.1246], ["Mo", 0.67, 0.1657, 0.0649], ["S", 0.3374, 0.8301, 0.0054], ["S", 0.3368, 0.8328, 0.1235], ["Mo", 0.8375, 0.4996, 0.0652], ["S", 0.5052, 0.1666, 0.0049], ["S", 0.5027, 0.165, 0.1233], ["Mo", 0.0047, 0.8315, 0.0649], ["S", 0.6712, 0.4994, 0.006], ["S", 0.67, 0.4982, 0.1239], ["Mo", 0.0036, 0.3324, 0.0659], ["S", 0.6706, 0.9978, 0.0065], ["S", 0.6693, 0.9989, 0.1245], ["O", 0.6845, 0.0593, 0.7873], ["O", 0.9537, 0.7403, 0.7707], ["O", 0.5363, 0.7166, 0.2855], ["Ti", 0.9784, 0.1745, 0.6529], ["O", 0.0845, 0.219, 0.9029], ["Ta", 0.129, 0.5579, 0.6714], ["O", 0.5031, 0.0511, 0.8632], ["Ta", 0.6125, 0.8354, 0.4336], ["Ti", 0.4356, 0.6643, 0.3424], ["O", 0.9422, 0.8787, 0.862], ["O", 0.3649, 0.9829, 0.451], ["Ta", 0.6482, 0.0063, 0.634], ["O", 0.5158, 0.2882, 0.6621], ["O", 0.1579, 0.0058, 0.7962], ["O", 0.2069, 0.209, 0.288], ["Ti", 0.1862, 0.4668, 0.5694], ["Ti", 0.9552, 0.2711, 0.8778], ["Ta", 0.5279, 0.2603, 0.5886], ["Ta", 0.6344, 0.5198, 0.4079], ["Ta", 0.6743, 0.0315, 0.8604], ["O", 0.9167, 0.3354, 0.4343], ["O", 0.6276, 0.2189, 0.4153], ["Ti", 0.667, 0.6511, 0.6743], ["Ti", 0.9082, 0.8263, 0.5131], ["O", 0.8309, 0.0791, 0.6068], ["Ti", 0.8686, 0.1455, 0.3386], ["O", 0.6595, 0.0114, 0.4678], ["O", 0.7951, 0.9729, 0.3772], ["Ta", 0.8909, 0.6, 0.5946], ["O", 0.1895, 0.5861, 0.4253], ["O", 0.7736, 0.8515, 0.7787], ["O", 0.7272, 0.7405, 0.5471], ["O", 0.9222, 0.3132, 0.8107], ["O", 0.048, 0.2641, 0.3514], ["O", 0.1315, 0.2227, 0.8075], ["O", 0.0291, 0.9518, 0.5554], ["O", 0.9354, 0.8604, 0.3117], ["O", 0.7855, 0.1041, 0.697], ["O", 0.6524, 0.4186, 0.3553], ["O", 0.2548, 0.1427, 0.4766], ["Ta", 0.5353, 0.3296, 0.7299], ["O", 0.0834, 0.0464, 0.3715], ["Ta", 0.8477, 0.2657, 0.7455], ["O", 0.0334, 0.8949, 0.4497], ["O", 0.8221, 0.6627, 0.6494], ["O", 0.247, 0.0901, 0.8829], ["O", 0.4157, 0.3178, 0.5541], ["Ta", 0.6423, 0.8992, 0.7423], ["O", 0.4853, 0.8275, 0.3841], ["O", 0.0289, 0.242, 0.7238], ["O", 0.3368, 0.1884, 0.3806], ["O", 0.1546, 0.71, 0.7103], ["O", 0.3675, 0.4632, 0.342], ["O", 0.3386, 0.3015, 0.7241], ["O", 0.892, 0.0887, 0.2753], ["Ta", 0.1469, 0.9725, 0.6167], ["O", 0.6979, 0.8283, 0.6834], ["Ta", 0.2358, 0.2824, 0.3593], ["O", 0.3491, 0.4884, 0.8034], ["O", 0.3195, 0.4961, 0.2318], ["O", 0.4498, 0.2178, 0.7926], ["O", 0.9777, 0.507, 0.6181], ["O", 0.0901, 0.349, 0.6253], ["O", 0.5738, 0.6622, 0.3946], ["O", 0.7863, 0.2494, 0.3372], ["O", 0.0724, 0.0866, 0.6428], ["Ta", 0.0729, 0.0795, 0.8556], ["O", 0.5492, 0.8507, 0.5886], ["Ta", 0.0976, 0.4138, 0.4609], ["Ta", 0.3507, 0.0583, 0.8311], ["O", 0.0401, 0.989, 0.2128], ["Ta", 0.9061, 0.8804, 0.3936], ["O", 0.5271, 0.9224, 0.6936], ["Ti", 0.8292, 0.7508, 0.8164], ["O", 0.8452, 0.5781, 0.8563], ["O", 0.2141, 0.3442, 0.428], ["O", 0.5811, 0.8402, 0.8752], ["Ti", 0.3224, 0.3218, 0.4964], ["O", 0.814, 0.6921, 0.3821], ["O", 0.8695, 0.0673, 0.8526], ["Ta", 0.5423, 0.6902, 0.5611], ["O", 0.2342, 0.5049, 0.7137], ["Ti", 0.1566, 0.6724, 0.3715], ["O", 0.2651, 0.6517, 0.3249], ["O", 0.6378, 0.6264, 0.8419], ["O", 0.3674, 0.5231, 0.5443], ["O", 0.6043, 0.1365, 0.6148], ["O", 0.073, 0.7788, 0.6114], ["O", 0.5157, 0.7372, 0.49], ["Ta", 0.0351, 0.0426, 0.2742], ["Ta", 0.5532, 0.0996, 0.467], ["O", 0.7032, 0.435, 0.5855], ["O", 0.7933, 0.8473, 0.4565], ["Ta", 0.4844, 0.6503, 0.8395], ["O", 0.4942, 0.7586, 0.7789], ["Ta", 0.2264, 0.0197, 0.4192], ["O", 0.9697, 0.5442, 0.3607], ["O", 0.953, 0.4266, 0.7095], ["O", 0.5425, 0.5956, 0.6243], ["O", 0.6871, 0.2936, 0.7423], ["O", 0.367, 0.5792, 0.8987], ["O", 0.3309, 0.0739, 0.5968], ["O", 0.0356, 0.456, 0.8976], ["O", 0.3007, 0.8917, 0.7917], ["O", 0.1835, 0.8506, 0.3791], ["Ta", 0.8039, 0.3887, 0.387], ["O", 0.7742, 0.1898, 0.9044], ["Ta", 0.1412, 0.8547, 0.7491], ["O", 0.4834, 0.4232, 0.454], ["O", 0.6176, 0.5246, 0.73], ["O", 0.9225, 0.6734, 0.527], ["O", 0.1462, 0.3155, 0.5166], ["O", 0.0942, 0.5092, 0.5208], ["O", 0.177, 0.96, 0.6912], ["O", 0.7674, 0.4899, 0.4421], ["O", 0.5725, 0.1998, 0.5245], ["Ta", 0.2219, 0.3535, 0.7534], ["O", 0.2539, 0.6181, 0.6153], ["H", 0.4855, 0.6488, 0.2582], ["H", 0.2978, 0.4062, 0.2459], ["H", 0.8674, 0.7725, 0.2967], ["H", 0.2545, 0.518, 0.2483], ["H", 0.9236, 0.5615, 0.8599], ["H", 0.1213, 0.5221, 0.9142], ["H", 0.7892, 0.5402, 0.8865], ["H", 0.2957, 0.4811, 0.8997]]}, "structure_after_r2scan": {"lattice_angstrom": [[11.0, 0.0, 0.0], [-5.5, 9.526, 0.0], [0.0, 0.0, 26.33]], "sites_fractional": [["Mo", 0.1677, 0.7264, 0.065], ["S", 0.8348, 0.3926, 0.0055], ["S", 0.8341, 0.3928, 0.1243], ["Mo", 0.3347, 0.0593, 0.0648], ["S", 0.0015, 0.7265, 0.0055], ["S", 0.0009, 0.7263, 0.1243], ["Mo", 0.1681, 0.2257, 0.0648], ["S", 0.8347, 0.8934, 0.0056], ["S", 0.835, 0.8926, 0.1245], ["Mo", 0.3352, 0.559, 0.0651], ["S", 0.0005, 0.226, 0.0066], ["S", 0.0015, 0.2259, 0.1246], ["Mo", 0.5006, 0.8918, 0.0657], ["S", 0.1681, 0.5595, 0.0061], ["S", 0.1683, 0.5597, 0.1243], ["Mo", 0.5013, 0.3924, 0.0645], ["S", 0.1684, 0.0593, 0.0055], ["S", 0.1688, 0.0601, 0.1239], ["Mo", 0.6682, 0.7263, 0.065], ["S", 0.3341, 0.3921, 0.0054], ["S", 0.3351, 0.3919, 0.124], ["Mo", 0.8342, 0.059, 0.0654], ["S", 0.5016, 0.7268, 0.0061], ["S", 0.5013, 0.7251, 0.1248], ["Mo", 0.6679, 0.2258, 0.0649], ["S", 0.3349, 0.8924, 0.0057], ["S", 0.3336, 0.8927, 0.1245], ["Mo", 0.8348, 0.5595, 0.0648], ["S", 0.5015, 0.2256, 0.0053], ["S", 0.5012, 0.2262, 0.124], ["Mo", 0.0017, 0.8931, 0.0649], ["S", 0.6681, 0.56, 0.0053], ["S", 0.6678, 0.559, 0.124], ["Mo", 0.0009, 0.3926, 0.0653], ["S", 0.6661, 0.0572, 0.0063], ["S", 0.6676, 0.0595, 0.1247], ["O", 0.6932, 0.0431, 0.785], ["O", 0.9624, 0.7232, 0.7591], ["O", 0.5429, 0.7173, 0.2908], ["Ti", 0.976, 0.1519, 0.6544], ["O", 0.0673, 0.1334, 0.9073], ["Ta", 0.1353, 0.5401, 0.6731], ["O", 0.5236, 0.0362, 0.8611], ["Ta", 0.6032, 0.8198, 0.4405], ["Ti", 0.4378, 0.6584, 0.3468], ["O", 0.9345, 0.833, 0.8501], ["O", 0.3605, 0.9733, 0.4555], ["Ta", 0.6488, 0.9874, 0.6327], ["O", 0.5109, 0.2625, 0.6631], ["O", 0.1639, 0.9997, 0.7882], ["O", 0.2093, 0.2017, 0.2927], ["Ti", 0.1759, 0.4409, 0.5707], ["Ti", 0.9926, 0.2353, 0.8746], ["Ta", 0.5315, 0.2461, 0.5886], ["Ta", 0.6318, 0.5045, 0.4099], ["Ta", 0.6973, 0.0174, 0.8589], ["O", 0.9093, 0.3176, 0.4347], ["O", 0.624, 0.1916, 0.4103], ["Ti", 0.6747, 0.6477, 0.6767], ["Ti", 0.8994, 0.8108, 0.5143], ["O", 0.8326, 0.0588, 0.6065], ["Ti", 0.8703, 0.1333, 0.3371], ["O", 0.6486, 0.9944, 0.4745], ["O", 0.7948, 0.9689, 0.3792], ["Ta", 0.8929, 0.5886, 0.5961], ["O", 0.183, 0.5728, 0.4298], ["O", 0.7597, 0.8053, 0.7645], ["O", 0.7145, 0.7188, 0.5473], ["O", 0.9231, 0.2932, 0.8123], ["O", 0.0476, 0.2497, 0.3547], ["O", 0.1296, 0.2181, 0.8184], ["O", 0.0211, 0.9358, 0.5561], ["O", 0.8997, 0.8338, 0.3169], ["O", 0.7893, 0.0915, 0.6951], ["O", 0.652, 0.4089, 0.3553], ["O", 0.2497, 0.1305, 0.4795], ["Ta", 0.5422, 0.3135, 0.73], ["O", 0.0787, 0.0167, 0.3677], ["Ta", 0.8551, 0.2489, 0.7467], ["O", 0.0277, 0.8899, 0.4514], ["O", 0.8293, 0.667, 0.6472], ["O", 0.242, 0.0372, 0.8792], ["O", 0.4208, 0.307, 0.5554], ["Ta", 0.6338, 0.8819, 0.7404], ["O", 0.4797, 0.815, 0.3897], ["O", 0.0295, 0.2191, 0.7273], ["O", 0.3302, 0.1743, 0.3843], ["O", 0.1736, 0.7008, 0.7082], ["O", 0.3758, 0.4572, 0.3468], ["O", 0.3452, 0.29, 0.7304], ["O", 0.9049, 0.0749, 0.2763], ["Ta", 0.1523, 0.9593, 0.614], ["O", 0.6858, 0.8211, 0.6761], ["Ta", 0.2396, 0.2768, 0.3611], ["O", 0.3495, 0.4784, 0.8053], ["O", 0.3168, 0.514, 0.2352], ["O", 0.4614, 0.1999, 0.7929], ["O", 0.9812, 0.4989, 0.6222], ["O", 0.0818, 0.3286, 0.6278], ["O", 0.5803, 0.6577, 0.3974], ["O", 0.7927, 0.2429, 0.3336], ["O", 0.0742, 0.0682, 0.6438], ["Ta", 0.0702, 0.032, 0.8496], ["O", 0.541, 0.8291, 0.5893], ["Ta", 0.0886, 0.3968, 0.4624], ["Ta", 0.3683, 0.0367, 0.8309], ["O", 0.0669, 0.9523, 0.228], ["Ta", 0.8953, 0.8665, 0.3951], ["O", 0.5256, 0.917, 0.6935], ["Ti", 0.8199, 0.7102, 0.8035], ["O", 0.8274, 0.525, 0.8293], ["O", 0.2097, 0.333, 0.4309], ["O", 0.6069, 0.828, 0.8742], ["Ti", 0.3205, 0.3115, 0.499], ["O", 0.8161, 0.6751, 0.3943], ["O", 0.8789, 0.0347, 0.8413], ["Ta", 0.5317, 0.6646, 0.5651], ["O", 0.237, 0.481, 0.715], ["Ti", 0.1517, 0.6571, 0.3749], ["O", 0.264, 0.6375, 0.3296], ["O", 0.6401, 0.5988, 0.8376], ["O", 0.3598, 0.4965, 0.5453], ["O", 0.6052, 0.1173, 0.6108], ["O", 0.0816, 0.7677, 0.6076], ["O", 0.5008, 0.7135, 0.4937], ["Ta", 0.0434, 0.021, 0.2836], ["Ta", 0.5516, 0.0909, 0.4671], ["O", 0.7076, 0.4214, 0.5899], ["O", 0.7888, 0.8437, 0.4597], ["Ta", 0.4955, 0.6367, 0.8403], ["O", 0.4929, 0.7473, 0.7803], ["Ta", 0.2216, 0.0055, 0.4229], ["O", 0.9648, 0.5311, 0.3628], ["O", 0.9653, 0.4164, 0.7139], ["O", 0.5443, 0.5766, 0.6283], ["O", 0.6957, 0.2805, 0.7409], ["O", 0.3964, 0.5739, 0.9019], ["O", 0.3341, 0.0601, 0.5919], ["O", 0.1109, 0.4163, 0.8958], ["O", 0.3042, 0.8737, 0.7907], ["O", 0.1824, 0.8347, 0.3837], ["Ta", 0.7974, 0.3699, 0.3854], ["O", 0.812, 0.1663, 0.9032], ["Ta", 0.1516, 0.8445, 0.7446], ["O", 0.4772, 0.4116, 0.4553], ["O", 0.6311, 0.5106, 0.7292], ["O", 0.9149, 0.6578, 0.528], ["O", 0.1375, 0.2953, 0.5186], ["O", 0.0822, 0.4864, 0.524], ["O", 0.1947, 0.9497, 0.6864], ["O", 0.7513, 0.4565, 0.4441], ["O", 0.5826, 0.2043, 0.5219], ["Ta", 0.223, 0.3357, 0.7585], ["O", 0.2599, 0.5936, 0.6161], ["H", 0.487, 0.6618, 0.2615], ["H", 0.2974, 0.4197, 0.2422], ["H", 0.8265, 0.7546, 0.299], ["H", 0.2456, 0.5232, 0.2535], ["H", 0.8991, 0.5, 0.8237], ["H", 0.1157, 0.4826, 0.9211], ["H", 0.7746, 0.4761, 0.8591], ["H", 0.2983, 0.4961, 0.9]]}, "definitions": "The barrier for holes is the channel's valence edge less the insulator's, and that for electrons is the insulator's conduction edge less the channel's. By our own rule, the glass's valence edge passes over one filled level for every 20 anions, which in oxides usually puts it 0.2 to 0.7 eV under the highest, and with nitrogen can put it further. Its conduction edge passes over up to as many empty levels that are spread over fewer than ten atoms.", "run_times": ["r²SCAN and HSE06 on the channel in our DFT code, 2 runs (3 to 12 atoms): 8 to 30 s each on 16 vCPUs (AMD EPYC, Intel Xeon).", "melt, quench and vibrations of the glass with PET-MAD, 6 runs (97 atoms): 1,392 to 2,177 s each on 4 vCPUs (AMD EPYC).", "r²SCAN relaxation of the glass in our DFT code, 6 runs (97 atoms): 193 to 1,051 s each on 16 vCPUs (AMD EPYC, Intel Xeon).", "levels of the glass in our DFT code, once with HSE06 and twice with dielectric-dependent PBE0, 6 runs (97 atoms): 262 to 552 s each on 16 vCPUs (AMD EPYC, Intel Xeon).", "melt and quench of the film with PET-MAD, 16 runs (126 atoms): 960 to 2,723 s each on 4 vCPUs (AMD EPYC, Intel Xeon).", "relaxation of the sheet on the film with PET-MAD and D3, 16 runs (162 atoms): 347 to 624 s each on 4 vCPUs (AMD EPYC).", "r²SCAN+rVV10 relaxation of the stack in our DFT code, 16 runs (162 atoms): 69 to 230 s each on 16 vCPUs (AMD EPYC, Intel Xeon)."]}